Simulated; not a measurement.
{"formula": "CrFe3Rh12", "space_group": "P4/mmm", "property": "electric field gradients and quadrupole couplings", "method": {"name": "r²SCAN", "program": "dft", "known_error": "In our tests on 74 crystals, none a known magnet or with a U, 83 quadrupole couplings lay typically 10% from the measured ones, but small ones can be far off, and in four salts with nearly degenerate d orbitals Fe's Mössbauer splittings were mostly 1.6 to 3 times too large."}, "notes": ["The gradients are for atoms at rest. Vzz is the tensor's principal value of largest size. A coupling is the size of eQVzz/h, for the isotope's tabulated quadrupole moment Q (Stone, IAEA, INDC(NDS)-0833, 2021). A site's number counts its element's sites in the structure's order.", "The gradients are those of the magnetic state, whose order, uneven filling of the orbitals or slight distortion can give a site a gradient or an asymmetry that the structure's symmetry forbids. Where it makes a site's atoms differ, the largest is given. An NQR line leaves out the hyperfine field of that order, which would split it.", "The remaining notes are on the crystal's structure and ground state.", "r²SCAN puts the magnetic metals Cr, Fe and Co too low in energy beside many of their compounds, so one that has been made can seem unstable, most of all where that element is among its competing phases.", "r²SCAN can give a metal moments that are too large, or that the real one lacks, and can choose the wrong order."], "values": {"sites": {"Cr": {"Vzz_1e21_V_per_m2": -0.29, "asymmetry": 0.0, "Vzz_axis": "along c", "isotope": "53Cr", "quadrupole_coupling_size_MHz": 1.05, "highest_NQR_line_MHz": 0.525}, "Fe1": {"Vzz_1e21_V_per_m2": 0.07, "asymmetry": 0.0}, "Fe2": {"Vzz_1e21_V_per_m2": -0.44, "asymmetry": 0.0}, "Rh1": {"Vzz_1e21_V_per_m2": -2.65, "asymmetry": 0.0}, "Rh2": {"Vzz_1e21_V_per_m2": 0.1, "asymmetry": 0.0}, "Rh3": {"Vzz_1e21_V_per_m2": null}, "Rh4": {"Vzz_1e21_V_per_m2": -1.38, "asymmetry": 0.06}, "Rh5": {"Vzz_1e21_V_per_m2": null}}}, "structure": {"cell": {"a": 3.778, "c": 15.137}, "sites": [["Cr", "1a", 0, 0, 0], ["Fe", "1b", 0, 0, 0.5], ["Fe", "2g", 0, 0, 0.252], ["Rh", "1c", 0.5, 0.5, 0], ["Rh", "1d", 0.5, 0.5, 0.5], ["Rh", "2h", 0.5, 0.5, 0.2494], ["Rh", "4i", 0, 0.5, 0.1242], ["Rh", "4i", 0, 0.5, 0.3749]], "relaxed_in": "r²SCAN", "starting_structure": "a calculated one from the Alexandria database"}, "ground_state": {"method": "r²SCAN", "program": "dft", "energy_above_hull_meV_per_atom": 12, "magnetic_order": "ferrimagnetic"}, "notes_on_the_results": {"notes": ["In 10²¹ V/m², Vzz comes out as +0.01 (asymmetry 0.00) at Rh3 and −0.35 (asymmetry 0.48) at Rh5. That isn't given as a value, since it changes much with the k-points.", "By Löwdin's projections, Cr's d orbitals hold 4.92 electrons, and dxy + dx²−y² − (dxz + dyz)/2 − dz² is −0.01, with z along the axis of Vzz. These counts move charge from anions to cations, so they compare only between sites with like neighbours, and to about 0.03 electron. A positive imbalance makes Vzz more positive, but uneven p orbitals, which aren't counted, often outweigh it.", "At Fe1, Fe2, Rh1, Rh2 and Rh4, a coarser mesh of k-points may change the gradient by up to a quarter, or by 0.04 × 10²¹ V/m² where it is small."]}, "run_times": {"this_property": ["r²SCAN single point with electric field gradients, 2 runs (16 atoms, spin-polarised): 61 s (392 k-points) and 2.5 min (864 k-points) on 16 vCPUs (Intel Xeon).", "r²SCAN single point (16 atoms, 972 k-points, spin-polarised): 2.8 min on 16 vCPUs (Intel Xeon).", "Together these used 1.7 vCPU-hours."]}}